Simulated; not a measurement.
{"formula": "In(OH)3", "space_group": "R-3", "property": "spin–orbit splittings at the band edges", "method": {"name": "r²SCAN with spin–orbit coupling", "program": "dft", "known_error": "In our tests on 11 semiconductors with no atom heavier than tellurium, r²SCAN's split-off energies were typically 5% under the measured ones (in Carrier and Wei, arXiv:cond-mat/0403409), while its gaps are usually too narrow, and its spin splittings have had only one test against measurement (Sakano et al., arXiv:1205.3005)."}, "notes": ["The bands, and so the gap, were made self-consistent with spin–orbit coupling, with no atom moved.", "The crystal has an inversion, which with time reversal keeps every level twofold, so no band's spins are split.", "Coordinates of k are in the reciprocal axes of the conventional cell.", "The remaining notes are on the crystal's structure and ground state.", "The gap in r²SCAN is typically 20 to 30% too narrow, by our tests."], "values": {"r²SCAN_gap_without_the_coupling_eV": 3.57, "r²SCAN_gap_with_the_coupling_eV": 3.57, "valence_top_at": "zone-boundary point k = (0, 1, 0.5)", "conduction_bottom_at": "Γ", "valence_spin_splitting_meV": 0, "valence_spin_splitting_coefficient_α_eV_Å": 0, "conduction_spin_splitting_meV": 0, "conduction_spin_splitting_coefficient_α_eV_Å": 0}, "measured": ["Measured on In(OH)3 (Im-3): band gap 5.15 eV.", "Measured on In(OH)3 (cubic, Im-3): band gap 4.99 eV (powder, UV-vis diffuse reflectance)."], "structure": {"cell": {"a": 11.324, "c": 6.859}, "sites": [["In", "3a", 0, 0, 0], ["In", "9e", 0.5, 0, 0], ["O", "18f", 0.0074, 0.1629, 0.1759], ["O", "18f", 0.0528, 0.2732, 0.6037], ["H", "18f", 0.0235, 0.5992, 0.6505], ["H", "18f", 0.0734, 0.8807, 0.7382]], "relaxed_in": "r²SCAN", "starting_structure": "a calculated one from the Materials Project"}, "ground_state": {"method": "r²SCAN", "program": "dft", "energy_above_hull_meV_per_atom": 0, "magnetic_order": "none"}, "notes_on_the_results": {"notes": ["Without the coupling, neither edge is a threefold level that lies clear of the other bands, so no split-off energy is given."]}, "run_times": {"this_property": ["r²SCAN+SOC single point with band energies (28 atoms, 32 k-points, with a search for the band edges over many further k-points): 10 s on 16 vCPUs (AMD EPYC)."]}}